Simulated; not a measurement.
{"formula": "Ni2B", "space_group": "I4/mcm", "property": "relaxed structure and ground state", "method": {"name": "r²SCAN", "program": "dft", "in_general": "The crystal is relaxed with density functional theory in a plane-wave PAW code, using r²SCAN, a meta-GGA functional, with spin. DFT starts from a learned potential's guess (PET-MAD or PET-OMat) where that lies near the starting structure, and from the starting structure too where the guess goes far. A few collinear magnetic orders are tried wherever a moment survives, and the relaxation keeps the starting symmetry unless such an order lowers it. All this is at 0 K, for perfectly ordered crystals, without zero-point energy, spin–orbit coupling, a Hubbard U or long-range dispersion forces."}, "structure": {"cell": {"a": 4.927, "c": 4.215}, "sites": [["Ni", "8h", 0.169, 0.669, 0], ["B", "4a", 0, 0, 0.25]], "relaxed_in": "r²SCAN", "starting_structure": "a measured one from the Crystallography Open Database", "before_relaxation": {"space_group": "I4/mcm", "cell": {"a": 4.991, "c": 4.247}, "sites": [["Ni", "8h", 0.1677, 0.6677, 0], ["B", "4a", 0, 0, 0.25]]}}, "values": {"volume_Å3_per_atom": 8.53, "density_g_per_cm3": 8.32, "formation_energy_eV_per_atom": -0.288, "cohesive_energy_eV_per_atom": 5.45, "band_gap_eV": 0.0, "magnetic_order": "none"}, "measured": ["Measured at an unlisted temperature: a = 4.991 Å and c = 4.247 Å (Havinga et al., Journal of the Less Common Metals, 1972; COD 1511265). The relaxed volume is 3.3% smaller. In the measured cell, the relaxed fractional coordinates put every atom within 0.01 Å of its measured place."], "notes_on_the_results": {"notes": ["Relaxed Ni₂B: space group I4/mcm, 6 atoms in the primitive cell, 8.53 Å³ per atom, 8.32 g/cm³", "Neighbours: Ni has 4 B at 2.11 Å and 11 Ni at 2.35 to 2.69 Å. B has 2 B at 2.11 Å and 8 Ni at 2.11 Å.", "Formation energy: −0.288 eV per atom, from ferromagnetic fcc Ni (space group Fm-3m) and α-rhombohedral B (space group R-3m).", "Cohesive energy: 5.45 eV per atom, from free atoms. The elements' own are Ni 4.65, B 6.19. The calculated values leave out spin–orbit coupling.", "Magnetism: no moments. No lower state came from starting with parallel or opposed spins.", "Band gap (r²SCAN): none, so it is a metal. The density of states at the Fermi level, averaged over about 0.1 eV, is 0.57 per eV per atom."]}, "run_times": {"this_calculation": ["r²SCAN single point, 12 runs: from 5 s (6 atoms, 9×9×9 k-mesh, light settings) to 15 s (12 atoms, 360 k-points, spin-polarised, light settings) on 4 vCPUs (AMD EPYC), summing to 1.9 min.", "r²SCAN relaxation (6 atoms, 9×9×9 k-mesh, 9 steps): 11 s on 4 vCPUs (AMD EPYC).", "r²SCAN single point with band energies (6 atoms, 864 k-points, bands at 349 k-points): 18 s on 4 vCPUs (AMD EPYC).", "Together these used 9.5 vCPU-minutes."]}}